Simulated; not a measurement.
{"formula": "ScHfCoRh", "space_group": "F-43m", "property": "orbital make-up of the electronic states", "method": {"name": "r²SCAN, with Löwdin's projections of the states", "program": "our DFT code", "known_error": "In our tests on 61 crystals, our DFT code and VASP agreed within 0.05 eV on a centre and 1 point on a share nine times in ten, but another choice of orbitals often changes a share by 10 to 60% of itself, and typically moves a centre by 0.1 eV, or by 0.3 for an early metal's d and 0.7 for a metal's p."}, "notes": ["Our DFT code projects the states on free atoms' orbitals, made orthogonal by Löwdin's method, and our own script averages over energy, so counts and shares are approximate.", "A shell's centre is the mean energy of the middle 80% of its filled states, over all its element's atoms, and its marks are the means around their 10% and 90% points. Its count includes its share of the bonds, so a formally empty shell has one too.", "Energies are from the Fermi level, and states are counted down to −12 eV, or −17 for Sc 3d and Hf 5d. A shell may have gaps between its marks, so its centre is a mean and needn't be a level. Weight in a distant band can pull a mark far out, and the centre too.", "Densities of states are of both spins, and are converged to about 5%, except beside narrow peaks and in dips. Those at the Fermi level are averaged over about 0.1 eV, so beside a steep edge they take in its tail.", "The rest of the states lies in shells that aren't named, such as most elements' outer s, or in no orbital, as between the atoms. Most metals' empty p shells aren't projected on, so their neighbours' counts and shares take in part of that weight.", "The d shell of Sc is wide enough to take in part of the neighbours' states, so its weight in the filled states and at the Fermi level can be too high.", "These states are calculated without spin–orbit coupling, which would split Hf 5d.", "The remaining notes are on the crystal's structure and ground state.", "r²SCAN puts the magnetic metals Cr, Fe and Co too low in energy beside many of their compounds, so one that has been made can seem unstable, most of all where that element is among its competing phases.", "r²SCAN can give a metal moments that are too large, or that the real one lacks, and can choose the wrong order."], "values": {"filled_shells": {"Sc 3d": {"electrons_per_atom": 1.9, "centre_eV": -2.47, "lower_mark_eV": -4.4, "upper_mark_eV": -0.7}, "Hf 5d": {"electrons_per_atom": 3.0, "centre_eV": -2.67, "lower_mark_eV": -4.4, "upper_mark_eV": -0.7}, "Co 3d": {"electrons_per_atom": 7.8, "centre_eV": -2.24, "lower_mark_eV": -3.7, "upper_mark_eV": -1.2}, "Rh 4d": {"electrons_per_atom": 8.3, "centre_eV": -3.31, "lower_mark_eV": -4.3, "upper_mark_eV": -2.0}}, "states_at_the_fermi_level_per_eV_per_atom": 0.35, "mean_states_per_eV_per_atom_in_ranges_from_the_fermi_level": {"−1.5 to 0 eV": 0.69, "−0.3 to 0 eV": 0.37, "0 to 0.3 eV": 0.35, "0 to 1.5 eV": 0.81}, "shares_at_the_fermi_level_percent": {"Hf 5d": 32, "Sc 3d": 20, "Rh 4d": 12, "Co 3d": 10, "the rest": 26}, "states_at_the_fermi_level_per_eV_per_atom_of_its_element": {"Sc 3d": 0.27, "Hf 5d": 0.45, "Co 3d": 0.14, "Rh 4d": 0.16}}, "structure": {"cell": {"a": 6.408}, "sites": [["Sc", "4a", 0, 0, 0], ["Hf", "4b", 0.5, 0.5, 0.5], ["Co", "4c", 0.25, 0.25, 0.25], ["Rh", "4d", 0.75, 0.75, 0.75]], "relaxed_in": "r²SCAN", "starting_structure": "a calculated one from the Alexandria database"}, "ground_state": {"method": "r²SCAN", "program": "our DFT code", "energy_above_hull_meV_per_atom": 65, "magnetic_order": "ferromagnetic"}, "notes_on_the_results": {"notes": ["Within 1.5 eV of the Fermi level the density of states, per eV and atom and averaged over about 0.1 eV, is highest (1.76) at −1.30 eV. It stays above half of that from −1.88 to −1.12 eV, which reaches beyond those 1.5 eV. Within 1.5 eV of the Fermi level it is lowest (0.31) at +0.10 eV."]}, "run_times": {"this_property": ["Our DFT code, r²SCAN single point with density of states (4 atoms, 10×10×10 k-mesh, 18×18×18 k-mesh for the density of states, spin-polarised): 69 s on 4 vCPUs (AMD EPYC)."]}}